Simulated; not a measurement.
{"series": "C in place of P at the dislocations of AlP", "what_changes": "the dislocation", "about": "These values are gathered from the members' own records, and the series may have further members that aren't given here. A pair of members is compared in the methods that have both. The methods disagree on it if two put it in opposite orders, each by more than any stated margin, and it's otherwise too close to tell if one is within that margin. Signs are counted likewise. A percentage is null where the mean size is within the margin. Agreement between methods doesn't show that they're right.", "quantities": [{"quantity": "the binding energy at the best place found, with the Fermi level at mid-gap unless a note says otherwise, in eV (positive for attraction)", "methods_and_checks": ["Plane-wave PAW DFT, on periodic arrays of dislocations 1 to 4 nm apart. r²SCAN relaxed the structures, and the other methods are single points. This kind of calculation missed its small check against measurements. In Si, r²SCAN binds neutral O 44% and neutral B 90% more strongly than measured, and neutral Au 53% more weakly, though measurements average over sites. A weaker check of sites, mostly against images of nitride alloys, passed with 9 of 10: in eight cases in GaN, AlN and diamond (four from one experiment) r²SCAN puts the solute on the observed side of the core, as its size alone would, and in GaN it picks the dislocation that gathers more Al, but not the one that gathers more Mg. Binding energies in other hosts, and the charge levels, are unchecked."], "members": [{"member": "30° Shockley partial (Al core)", "note": "Its charge is +1 at the core and −1 in the perfect crystal. Its Fermi level is 55% of the way up the gap. In HSE06 the clean cell would itself take up charge at that Fermi level, so the neutral line isn't the true reference there. Its record lists other doubts.", "r²SCAN": 0.86, "HSE06": 0.98, "dielectric-dependent r²SCAN hybrid": 0.95}, {"member": "30° Shockley partial (P core)", "note": "Its charge is −1 at the core and −1 in the perfect crystal. In r²SCAN the clean cell would itself take up charge at that Fermi level, so the neutral line isn't the true reference there. Its record lists other doubts.", "r²SCAN": 0.57, "HSE06": 0.58, "dielectric-dependent r²SCAN hybrid": 0.6}], "agreement": {"margin": 0.03, "all methods": {"on_each_member's_sign": {"agree": 2, "disagree": 0}, "on_each_pair's_order": {"agree": 1, "disagree": 0}}, "HSE06 against r²SCAN": {"on_each_member's_sign": {"agree": 2, "disagree": 0}, "on_each_pair's_order": {"agree": 1, "disagree": 0}, "mean_difference": 0.065, "mean_absolute_difference_as_percent_of_the_mean_size": 9.1, "mean_absolute_difference_in_changes_between_members_as_percent_of_their_mean_size": 37.9}, "dielectric-dependent r²SCAN hybrid against r²SCAN": {"on_each_member's_sign": {"agree": 2, "disagree": 0}, "on_each_pair's_order": {"agree": 1, "disagree": 0}, "mean_difference": 0.06, "mean_absolute_difference_as_percent_of_the_mean_size": 8.4, "mean_absolute_difference_in_changes_between_members_as_percent_of_their_mean_size": 20.7}}}]}